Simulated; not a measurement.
{"formula": "MgAl2", "space_group": "P6_3/mmc", "property": "Bader charges", "method": {"name": "r²SCAN, with Bader's analysis of the density", "program": "our DFT code", "known_error": "In our tests on over 100 crystals, our DFT code's and VASP's mean charges of an element differed by 0.01 e in the median, and by about 0.3 e at most, in perchlorates, where our DFT code's match a calculation with all the electrons."}, "notes": ["Sites are numbered by element in the order of the structure's list, and are given only where an element's atoms differ by 0.05 e or more.", "A Bader charge is not an oxidation state: in a salt it's usually smaller, and in an alloy it also counts how the atoms share the space.", "Our own script averages the atoms' charges, and gives any maximum of the density on a bond between two like atoms of a non-metal or metalloid to those atoms.", "Electrons between the atoms, as in an electride, count as an atom's unless the density has a maximum there."], "structure": {"cell": {"a": 5.406, "c": 17.423}, "sites": [["Mg", "4e", 0, 0, 0.0923], ["Mg", "4f", "1/3", "2/3", 0.1567], ["Al", "4f", "1/3", "2/3", 0.6264], ["Al", "6g", 0.5, 0, 0], ["Al", "6h", 0.8373, 0.6746, 0.25]], "relaxed_in": "r²SCAN", "starting_structure": "a calculated one from the Open Quantum Materials Database"}, "values": {"mean_charges_e": {"Mg": 1.53, "Al": -0.77}, "charges_of_unlike_sites_e": {"Al1": -0.84, "Al2": -0.75, "Al3": -0.74}, "mean_basin_volumes_Å3": {"Mg": 7.1, "Al": 24.0}}, "ground_state": {"method": "r²SCAN", "program": "our DFT code", "energy_above_hull_meV_per_atom": 0, "magnetic_order": "none"}, "run_times": {"this_property": ["Our DFT code, r²SCAN single point with Bader charges (24 atoms, 243 k-points): 8 s on 16 vCPUs (AMD EPYC)."]}}